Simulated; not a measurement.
{"formula": "Sr2MgPt4Sb3", "space_group": "P-4m2", "property": "Bader charges", "method": {"name": "r²SCAN, with Bader's analysis of the density", "program": "our DFT code", "known_error": "In our tests on over 100 crystals, our DFT code's and VASP's mean charges of an element differed by 0.01 e in the median, and by about 0.3 e at most, in perchlorates, where our DFT code's match a calculation with all the electrons."}, "notes": ["Sites are numbered by element in the order of the structure's list, and are given only where an element's atoms differ by 0.05 e or more.", "A Bader charge is not an oxidation state: in a salt it's usually smaller, and in an alloy it also counts how the atoms share the space.", "Our own script averages the atoms' charges, and gives any maximum of the density on a bond between two like atoms of a non-metal or metalloid to those atoms.", "Electrons between the atoms, as in an electride, count as an atom's unless the density has a maximum there.", "The values leave out spin–orbit coupling."], "structure": {"cell": {"a": 4.599, "c": 10.737}, "sites": [["Sr", "2g", 0, 0.5, 0.2579], ["Mg", "1a", 0, 0, 0], ["Pt", "1c", 0.5, 0.5, 0.5], ["Pt", "1d", 0, 0, 0.5], ["Pt", "2g", 0, 0.5, 0.8728], ["Sb", "1b", 0.5, 0.5, 0], ["Sb", "2g", 0, 0.5, 0.6287]], "relaxed_in": "r²SCAN", "starting_structure": "a calculated one from the Alexandria database"}, "values": {"mean_charges_e": {"Sr": 1.44, "Mg": 1.55, "Pt": -1.29, "Sb": 0.25}, "charges_of_unlike_sites_e": {"Pt1": -0.9, "Pt2": -0.91, "Pt3": -1.68, "Sb1": 0.09, "Sb2": 0.33}, "mean_basin_volumes_Å3": {"Sr": 19.0, "Mg": 6.6, "Pt": 28.1, "Sb": 23.3}}, "ground_state": {"method": "r²SCAN", "program": "our DFT code", "energy_above_hull_meV_per_atom": 24, "magnetic_order": "none"}, "run_times": {"this_property": ["Our DFT code, r²SCAN single point with Bader charges (10 atoms, 384 k-points): 48 s on 4 vCPUs (AMD EPYC)."]}}